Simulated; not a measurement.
{"material": "amorphous Hf₅₄Sc₄₆ oxynitride with 50% N", "nominal_atomic_percent": {"Hf": 22.35, "N": 29.3, "O": 29.3, "Sc": 19.04}, "how_its_cells_were_made": "The learned potential PET-MAD-S 1.6 cooled 6 melts of about 99 atoms (starting temperature 4200 to 4500 K) at 93 to 860 K/ps, with its pressure corrected to DFT's, to 45% of their starting temperature, and then to 300 K in a few ps. VASP, in r²SCAN+rVV10 without spin, then relaxed each glass's atoms and volume at 0 K. Springs kept the hot anions from pairing. So fast a quench leaves more disorder than a real glass has, and the composition may really crystallise or unmix.", "cell": "Number 3 of 6. One cell's values scatter about the glass's.", "atoms_in_the_cell": {"Hf": 22, "N": 29, "O": 29, "Sc": 19}, "structure": {"method": "A learned potential's quench, last relaxed in r²SCAN+rVV10 by our DFT code.", "cubic_cell_side_angstrom": 10.814, "positions_angstrom": {"Hf": [[9.88, 9.7, 4.37], [4.43, 3.26, 10.36], [9.9, 2.56, 9.91], [0.68, 7.05, 2.31], [6.71, 4.22, 4.71], [1.45, 4.49, 5.43], [0.8, 8.66, 10.38], [4.46, 1.4, 2.59], [9.68, 4.62, 7.32], [7.27, 2.92, 1.68], [8.42, 7.68, 1.52], [7.01, 10.2, 1.75], [1.14, 1.58, 4.72], [2.21, 0.94, 0.19], [6.51, 7.84, 9.51], [2.16, 9.83, 2.66], [3.69, 10.73, 8.17], [10.51, 5.69, 10.31], [6.64, 2.32, 7.51], [1.68, 2.45, 8.0], [8.62, 10.17, 9.34], [7.49, 4.69, 9.78]], "N": [[5.53, 3.69, 6.26], [7.33, 6.45, 0.16], [2.91, 0.71, 3.88], [0.39, 5.94, 6.57], [9.06, 5.91, 8.78], [7.84, 8.55, 8.08], [2.67, 9.23, 6.85], [2.32, 1.06, 6.58], [10.43, 9.27, 8.8], [5.91, 2.66, 3.53], [7.4, 9.31, 10.78], [0.44, 4.05, 9.03], [3.23, 6.3, 6.2], [3.21, 1.75, 9.34], [2.21, 8.07, 1.22], [8.92, 9.61, 2.44], [10.26, 7.5, 0.58], [6.45, 8.17, 2.25], [0.3, 3.37, 3.76], [1.33, 6.8, 9.59], [7.79, 0.57, 7.92], [4.94, 9.29, 8.9], [8.55, 3.14, 8.27], [3.57, 10.66, 1.31], [2.92, 3.51, 4.2], [8.76, 3.78, 0.27], [5.37, 8.85, 5.82], [2.76, 3.84, 7.02], [5.85, 3.49, 8.97]], "O": [[0.19, 3.02, 6.37], [8.53, 4.93, 5.57], [10.81, 1.2, 8.45], [9.11, 0.84, 10.72], [8.23, 1.32, 2.6], [7.81, 2.34, 5.68], [1.61, 6.04, 3.93], [10.62, 8.65, 6.07], [0.61, 2.18, 0.77], [5.14, 0.82, 6.72], [5.67, 10.68, 3.46], [3.42, 8.7, 3.87], [9.54, 6.67, 3.01], [0.8, 10.34, 0.93], [6.0, 1.35, 1.06], [2.37, 10.03, 9.67], [0.75, 8.56, 3.68], [1.0, 5.26, 1.21], [0.34, 0.25, 3.37], [10.55, 0.39, 5.72], [4.66, 7.2, 0.03], [3.71, 5.42, 1.94], [3.26, 2.54, 1.24], [5.93, 4.17, 0.72], [5.67, 5.91, 3.93], [5.62, 6.49, 8.19], [7.94, 4.31, 2.99], [8.09, 10.23, 5.19], [3.44, 4.8, 9.63]], "Sc": [[2.87, 6.22, 0.29], [3.69, 5.42, 3.95], [3.92, 9.08, 0.02], [1.66, 3.62, 2.21], [3.85, 10.2, 5.27], [9.58, 4.84, 3.85], [9.34, 1.55, 6.9], [7.15, 1.06, 4.29], [4.32, 7.83, 7.19], [4.62, 4.83, 7.64], [1.85, 5.54, 8.12], [5.41, 8.08, 3.99], [3.9, 2.51, 5.74], [1.64, 7.57, 5.53], [0.78, 10.18, 7.25], [9.66, 7.7, 7.69], [5.71, 6.21, 1.48], [10.02, 0.6, 1.69], [6.86, 9.83, 6.82]]}}, "density": {"method": "The volume that VASP's r²SCAN+rVV10 gave after the learned potential's quench.", "known_error": "It was 4% from the measured density (root mean square) in 45 oxide glasses and dense films.", "g_per_cm3": 7.42}, "thermal_conductivity": {"method": "Calculated by the harmonic theory of Allen and Feldman, in r²SCAN+rVV10 without spin, by our plane-wave PAW DFT code. That relaxed the cell's atoms again at its volume, to 0.003 eV/Å, and found its force constants by perturbation theory, at 500 eV and Γ. They were interpolated to 4×4×4 wavevectors, with the long-ranged forces of the Born charges. A mode's diffusivity sums its couplings to the others by the heat flux, and we gave that sum's delta function a Gaussian's standard deviation of 1.2 meV, which is four spacings of the lower half of the modes. The modes have Bose–Einstein statistics, and the structure is frozen at every temperature. Anharmonicity, the long free paths of sound waves, any electrons' heat and a film's interfaces are left out.", "known_error": "It usually reads low, and it failed its check on films. For about 55 bulk oxide glasses at room temperature, it gave a median 0.8 of the measured value, and 0.65 to 1.1 for eight in ten. About a quarter of those were measured as diffusivities, which we multiplied by our own heat capacities. For 19 oxide and nitride films the median was 0.8 too, but that range was 0.5 to 1.6, and it predicted the changes between one laboratory's films no better than assuming none. In–Zn and In–Ga–Zn oxides read 0.45 to 0.75, and no oxide of Hf or Zr could be checked. Other temperatures are nearly unchecked, and the cold values can be much lower still, as Si₃N₄'s was at 100 K.", "at_300_k_w_per_m_k": 0.86, "along_x_y_and_z_at_300_k_w_per_m_k": [0.839, 0.901, 0.841], "by_temperature_w_per_m_k": {"100 K": 0.406, "150 K": 0.574, "200 K": 0.702, "250 K": 0.794, "300 K": 0.86, "400 K": 0.941, "500 K": 0.986, "600 K": 1.01}}, "dielectric_response": {"method": "Perturbation theory in r²SCAN+rVV10 by our DFT code, on a shifted 2×2×2 mesh, with the ions' part from the harmonic modes at Γ. One soft mode can dominate that part in a cell.", "known_error": "These weren't themselves checked against measurements. In 356 oxide cells both constants were a median 2% above those of a method in VASP, whose static constant erred by about 25% against measured oxides. That one was 1.6 to 1.8 times too high for five of nine films with much La or Zr, and only 0.4 to 0.6 of the four highest measured constants, those of Nb₂O₅, SrTa₂O₆, LaLuO₃ and a bismuth borate.", "electronic_dielectric_constant": 6.02, "static_dielectric_constant": 28.2, "mean_born_charges_e": {"Hf": 4.87, "N": -3.36, "O": -2.76, "Sc": 3.69}}, "notes_on_the_results": {"remarks": ["2 of the 6 melts showed Bragg peaks at first, and ended amorphous only when cooled again, faster."]}, "run_times": ["r²SCAN+rVV10 relaxation, perturbation theory with a field and Allen–Feldman sums in our DFT code (99 atoms): 819 s on 16 vCPUs (AMD EPYC)."]}